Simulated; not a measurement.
{"formula": "Ag8Au2Zn3", "space_group": "P-1", "property": "Bader charges", "method": {"name": "r²SCAN, with Bader's analysis of the density", "program": "our DFT code", "known_error": "In our tests on over 100 crystals, our DFT code's and VASP's mean charges of an element differed by 0.01 e in the median, and by about 0.3 e at most, in perchlorates, where our DFT code's match a calculation with all the electrons."}, "notes": ["Sites are numbered by element in the order of the structure's list, and are given only where an element's atoms differ by 0.05 e or more.", "A Bader charge is not an oxidation state: in a salt it's usually smaller, and in an alloy it also counts how the atoms share the space.", "Our own script averages the atoms' charges, and gives any maximum of the density on a bond between two like atoms of a non-metal or metalloid to those atoms.", "Electrons between the atoms, as in an electride, count as an atom's unless the density has a maximum there.", "The values leave out spin–orbit coupling."], "structure": {"cell": {"a": 4.853, "b": 7.415, "c": 7.504, "alpha": 61.32, "beta": 78.46, "gamma": 73.48}, "sites": [["Ag", "2i", 0.0027, 0.5784, 0.1364], ["Ag", "2i", 0.0016, 0.859, 0.7157], ["Ag", "2i", 0.4933, 0.127, 0.7899], ["Ag", "2i", 0.4982, 0.5851, 0.6448], ["Au", "2i", 0.0082, 0.7184, 0.4243], ["Zn", "1a", 0, 0, 0], ["Zn", "2i", 0.4937, 0.2933, 0.0663]], "relaxed_in": "r²SCAN", "starting_structure": "a calculated one from the Alexandria database"}, "values": {"mean_charges_e": {"Ag": -0.02, "Au": -0.4, "Zn": 0.32}, "charges_of_unlike_sites_e": {"Ag1": -0.06, "Ag2": 0.0, "Ag3": -0.04, "Ag4": 0.02, "Zn1": 0.39, "Zn2": 0.28}, "mean_basin_volumes_Å3": {"Ag": 18.0, "Au": 20.4, "Zn": 14.0}}, "ground_state": {"method": "r²SCAN", "program": "our DFT code", "energy_above_hull_meV_per_atom": 95, "magnetic_order": "none"}, "run_times": {"this_property": ["Our DFT code, r²SCAN single point with Bader charges (13 atoms, 420 k-points): 46 s on 16 vCPUs (Intel Xeon)."]}}